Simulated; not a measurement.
{"material": "amorphous In₈₃Si₁₇ oxide", "nominal_atomic_percent": {"In": 32.11, "O": 61.32, "Si": 6.58}, "how_its_cells_were_made": "The learned potential PET-MAD-S 1.6 cooled 6 melts of about 100 atoms (starting temperature 3100 to 3600 K) at 73 to 230 K/ps, with its pressure corrected to DFT's, to 45% of their starting temperature, and then to 300 K in a few ps. VASP, in r²SCAN+rVV10 without spin, then relaxed each glass's atoms and volume at 0 K. Springs kept the hot anions from pairing. So fast a quench leaves more disorder than a real glass has, and the composition may really crystallise or unmix.", "cell": "Number 6 of 6. One cell's values scatter about the glass's.", "atoms_in_the_cell": {"In": 32, "O": 60, "Si": 6}, "structure": {"method": "A learned potential's quench, last relaxed in r²SCAN+rVV10 by our DFT code.", "cubic_cell_side_angstrom": 10.77, "positions_angstrom": {"In": [[4.39, 6.59, 5.17], [6.57, 9.0, 7.23], [2.83, 4.44, 2.03], [0.01, 3.29, 6.99], [5.24, 9.81, 3.64], [0.0, 7.57, 1.5], [3.22, 4.25, 7.11], [2.85, 8.25, 2.65], [8.84, 5.97, 6.81], [5.02, 3.75, 10.13], [5.84, 7.76, 0.37], [10.27, 8.77, 6.21], [8.77, 8.09, 9.56], [8.58, 10.16, 1.52], [2.1, 1.97, 9.11], [8.02, 3.42, 8.87], [0.35, 0.05, 3.32], [0.33, 5.05, 9.85], [0.9, 9.72, 9.94], [2.7, 10.08, 5.95], [8.57, 4.97, 1.21], [8.14, 3.07, 5.04], [6.78, 0.46, 9.99], [3.46, 1.05, 1.52], [0.06, 5.97, 4.31], [8.05, 7.49, 3.42], [4.43, 2.6, 4.46], [5.37, 1.42, 7.19], [9.45, 0.56, 7.81], [5.67, 5.54, 2.62], [6.7, 2.32, 2.36], [2.99, 6.76, 10.4]], "O": [[1.53, 3.94, 8.49], [4.9, 10.2, 8.03], [0.35, 6.8, 6.58], [1.0, 4.39, 3.32], [10.33, 9.44, 8.31], [4.65, 5.26, 8.63], [3.86, 2.58, 8.22], [3.8, 1.0, 5.77], [5.01, 1.0, 2.98], [6.29, 6.7, 4.26], [9.2, 7.26, 5.09], [0.12, 1.93, 4.23], [6.68, 6.93, 9.37], [4.22, 8.39, 9.8], [7.38, 9.56, 3.45], [9.56, 6.18, 2.6], [9.65, 4.51, 5.48], [7.07, 5.03, 7.55], [4.6, 5.71, 0.54], [7.51, 10.58, 8.18], [8.94, 10.34, 5.74], [3.81, 8.7, 4.68], [2.86, 6.26, 6.61], [7.15, 6.67, 1.61], [0.6, 1.4, 7.68], [0.83, 1.21, 10.6], [10.12, 3.51, 0.39], [9.99, 9.15, 0.19], [8.76, 2.42, 7.03], [2.6, 10.58, 9.21], [9.88, 1.08, 1.67], [1.67, 5.46, 0.64], [4.97, 3.61, 2.5], [3.34, 2.8, 0.34], [7.7, 3.98, 3.06], [9.66, 6.43, 10.63], [7.12, 3.96, 0.02], [5.53, 7.2, 7.0], [4.35, 4.46, 5.4], [9.05, 1.54, 9.83], [6.21, 2.48, 5.61], [7.34, 9.2, 10.74], [2.27, 10.42, 2.47], [0.85, 9.9, 5.12], [9.83, 9.16, 2.82], [4.71, 0.14, 10.61], [7.18, 0.85, 1.14], [1.13, 7.42, 3.3], [1.52, 6.73, 8.92], [2.13, 8.7, 7.34], [2.6, 2.52, 3.27], [6.26, 2.25, 8.98], [7.94, 1.24, 3.95], [4.79, 8.67, 1.96], [1.84, 8.3, 0.59], [8.39, 7.89, 7.51], [3.65, 6.15, 3.11], [6.33, 10.31, 5.55], [9.66, 4.67, 8.34], [1.67, 3.47, 5.69]], "Si": [[7.74, 10.61, 4.72], [1.29, 3.02, 4.16], [10.15, 1.87, 0.28], [5.97, 6.1, 8.15], [4.08, 9.97, 9.43], [1.75, 7.15, 7.36]]}}, "density": {"method": "The volume that VASP's r²SCAN+rVV10 gave after the learned potential's quench.", "known_error": "It was 4% from the measured density (root mean square) in 45 oxide glasses and dense films.", "g_per_cm3": 6.38}, "thermal_conductivity": {"method": "Calculated by the harmonic theory of Allen and Feldman, in r²SCAN+rVV10 without spin, by our plane-wave PAW DFT code. That relaxed the cell's atoms again at its volume, to 0.003 eV/Å, and found its force constants by perturbation theory, at 500 eV and Γ. They were interpolated to 4×4×4 wavevectors, with the long-ranged forces of the Born charges. A mode's diffusivity sums its couplings to the others by the heat flux, and we gave that sum's delta function a Gaussian's standard deviation of 1.1 meV, which is four spacings of the lower half of the modes. The modes have Bose–Einstein statistics, and the structure is frozen at every temperature. Anharmonicity, the long free paths of sound waves, any electrons' heat and a film's interfaces are left out.", "known_error": "It usually reads low, and it failed its check on films. For about 55 bulk oxide glasses at room temperature, it gave a median 0.8 of the measured value, and 0.65 to 1.1 for eight in ten. About a quarter of those were measured as diffusivities, which we multiplied by our own heat capacities. For 19 oxide and nitride films the median was 0.8 too, but that range was 0.5 to 1.6, and it predicted the changes between one laboratory's films no better than assuming none. In–Zn and In–Ga–Zn oxides read 0.45 to 0.75, and no oxide of Hf or Zr could be checked. Other temperatures are nearly unchecked, and the cold values can be much lower still, as Si₃N₄'s was at 100 K.", "cautions": ["Some of these results are doubtful; see the notes after them."], "at_300_k_w_per_m_k": 0.765, "along_x_y_and_z_at_300_k_w_per_m_k": [0.8, 0.768, 0.728], "by_temperature_w_per_m_k": {"100 K": 0.439, "150 K": 0.574, "200 K": 0.664, "250 K": 0.724, "300 K": 0.765, "400 K": 0.815, "500 K": 0.842, "600 K": 0.858}, "notes_on_the_results": {"cautions": ["In this cell, the Bragg reflections are near or over our limit for a glass, so there may be some crystalline order."]}}, "dielectric_response": {"method": "Perturbation theory in r²SCAN+rVV10 by our DFT code, on a shifted 2×2×2 mesh, with the ions' part from the harmonic modes at Γ. One soft mode can dominate that part in a cell.", "known_error": "These weren't themselves checked against measurements. In 356 oxide cells both constants were a median 2% above those of a method in VASP, whose static constant erred by about 25% against measured oxides. That one was 1.6 to 1.8 times too high for five of nine films with much La or Zr, and only 0.4 to 0.6 of the four highest measured constants, those of Nb₂O₅, SrTa₂O₆, LaLuO₃ and a bismuth borate.", "electronic_dielectric_constant": 4.13, "static_dielectric_constant": 21.6, "mean_born_charges_e": {"In": 3.29, "O": -2.08, "Si": 3.27}}, "notes_on_the_results": {"remarks": ["2 of the 6 melts showed Bragg peaks at first, and ended amorphous only when cooled again, faster."]}, "run_times": ["r²SCAN+rVV10 relaxation, perturbation theory with a field and Allen–Feldman sums in our DFT code (98 atoms): 560 s on 16 vCPUs (AMD EPYC)."]}